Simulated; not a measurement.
{"formula": "YAg2BiS4", "space_group": "P2/m", "property": "elastic stiffness", "method": {"name": "r²SCAN, from the stresses under strains of about 1% with the atoms relaxed, at 0 K", "program": "dft", "known_error": "In our tests of r²SCAN on semiconductors and insulators without moments, the bulk modulus was typically 6% from the measured one (167 crystals), and the shear modulus 4%, mostly too high (57)."}, "notes": ["The constants are the independent ones, in Voigt's notation, with x along a and y in the plane of a and b.", "The first three moduli are a polycrystal's, as Hill's means of Reuss's and Voigt's bounds, and they give the sound speeds and the Debye temperature. The hydrostatic bulk modulus is a single crystal's, in the limit of zero pressure. The minimum conductivity is Cahill's estimate of what vibrations alone would carry in the same solid fully disordered, at high temperature, and isn't the crystal's.", "An elastically stable crystal can still have unstable vibrations.", "The values leave out spin–orbit coupling.", "The remaining notes are on the crystal's structure and ground state.", "r²SCAN puts Cu's and Ag's filled d levels too high, so such a compound's gap is typically 0.6 to 1.1 eV too narrow, and can close.", "With spin–orbit coupling a gap in r²SCAN is usually too narrow, so it needn't be nearer the real one than the gap without."], "caution": "Some of these results are doubtful; see the notes after them.", "values": {"bulk_modulus_GPa": 68.0, "shear_modulus_GPa": 17.4, "young_modulus_GPa": 48.1, "poisson_ratio": 0.38, "elastically_stable": true, "elastic_constants_GPa": {"C11": 74.4, "C12": 51.6, "C13": 54.8, "C22": 123, "C23": 54.1, "C33": 113, "C44": 26.1, "C55": 14.2, "C66": 13.2, "C15": 3.5, "C25": -3.2, "C35": -12.2, "C46": -9.7}, "density_g_per_cm3": 6.09, "hydrostatic_bulk_modulus_GPa": 66.0, "bulk_modulus_bounds_GPa": [66.0, 70.1], "shear_modulus_bounds_GPa": [14.1, 20.6], "universal_anisotropy_index": 2.4, "bulk_over_shear_modulus": 3.91, "young_moduli_along_x_y_z_GPa": [35.2, 82.7, 55.6], "linear_compressibilities_along_x_y_z_per_TPa": [8.91, 3.01, 3.23], "longitudinal_sound_speed_km_per_s": 3.87, "transverse_sound_speed_km_per_s": 1.69, "mean_sound_speed_km_per_s": 1.91, "debye_temperature_K": 203, "minimum_lattice_thermal_conductivity_W_per_m_K": 0.52}, "structure": {"cell": {"a": 6.665, "b": 4.013, "c": 6.997, "beta": 110.72}, "sites": [["Ag", "1a", 0, 0, 0], ["Ag", "1f", 0, 0.5, 0.5], ["Y", "1e", 0.5, 0.5, 0], ["Bi", "1g", 0.5, 0, 0.5], ["S", "2m", 0.2561, 0, 0.756], ["S", "2n", 0.2485, 0.5, 0.2413]], "relaxed_in": "r²SCAN", "starting_structure": "a calculated one from the Alexandria database"}, "ground_state": {"method": "r²SCAN", "program": "dft", "energy_above_hull_meV_per_atom": 26, "magnetic_order": "none"}, "notes_on_the_results": {"notes": ["The crystal is so anisotropic that its polycrystal's shear modulus, and what follows from that, is only a rough guide."]}, "run_times": {"this_property": ["r²SCAN relaxation in a fixed cell for the elastic constants, 9 runs (8 atoms, 120 k-points, 3 steps): 7 to 11 s each on 16 vCPUs (AMD EPYC), summing to 85 s."]}}